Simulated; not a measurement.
{"formula": "Sc2TiZn6", "space_group": "P6/mmm", "property": "optical response and colour of a metal", "method": {"name": "r²SCAN", "program": "dft", "known_error": "In our tests on 21 metals, its reflectance near 633 nm missed the measured one by 4 percentage points in the median, but by 19 to 28 in copper, TiN and AuAl₂, and in an earlier test by 38 in VN."}, "notes": ["The spectrum is that of independent particles, without local fields or spin–orbit coupling. The free electrons' damping isn't calculated, but taken as 0.1 eV. The transitions between bands are smeared by 0.1 eV, and their lifetimes, which would smooth peaks and dips, are left out.", "A reflectance is a flat surface's at normal incidence, and the colour is that of its mirror reflection in daylight. They and ε are means over polarisations. The film is free-standing and has that mean ε, and the sunlight is AM1.5G. The sphere is far smaller than the wavelength, and a value for a range is a mean over photon energy.", "These are the figures of the magnetic order that is given, and can change much with that order. The plasma energy and colour can be far off if the moments are false.", "The lowest plasmon is taken as the first energy at which ε₁ rises through zero with an ε₂ under 2, or under 5 if that zero is sharp. The strongest peak of energy loss can lie far higher. Over 8 eV ε₁ often grazes zero, so the plasmon can be many eV wide, and another zero could have counted. Its energy hasn't been tested against measurement.", "The remaining notes are on the crystal's structure and ground state.", "r²SCAN can give a metal moments that are too large, or that the real one lacks, and can choose the wrong order."], "values": {"unscreened_plasma_energy_of_free_electrons_eV": 4.54, "least_unscreened_plasma_energy_over_polarisations_eV": 3.66, "polarisation_of_plasmon_and_onset": "along c", "lowest_plasmon_eV": 14.34, "interband_onset_eV": null, "reflectance_percent": {"450 nm": 44, "550 nm": 50, "633 nm": 56, "650 nm": 56}, "permittivity_at_633_nm": {"ε1": -4.4, "ε2": 15}, "interband_ε2": {"0.5 eV": 24, "0.75 eV": 21, "1 eV": 31, "1.25 eV": 30, "1.5 eV": 24, "2 eV": 14, "3 eV": 8.3, "5 eV": 14}, "plasmonic_quality_−ε1/ε2_at_633_nm": 0.29, "colour_CIELAB": {"L*": 77, "a*": 0, "b*": 7, "C*": 7}, "sunlight_absorbed_by_an_opaque_piece_percent": 43, "daylight_through_a_10_nm_film_percent": 32, "width_of_hyperbolic_range_eV": 0.0, "absorption_of_a_small_sphere_in_water_um2_per_um3": {"400 to 700 nm": 22, "700 to 1350 nm": 5.5}, "mean_interband_ε2_from_800_to_2500_nm": 27}, "structure": {"cell": {"a": 7.432, "c": 3.072}, "sites": [["Sc", "2c", "1/3", "2/3", 0], ["Ti", "1a", 0, 0, 0], ["Zn", "6k", 0.3297, 0, 0.5]], "relaxed_in": "r²SCAN", "starting_structure": "a calculated one from the Alexandria database"}, "ground_state": {"method": "r²SCAN", "program": "dft", "energy_above_hull_meV_per_atom": 30, "magnetic_order": "ferromagnetic"}, "notes_on_the_results": {"notes": ["The free electrons' plasma energy is 4.54 eV (3.7 across c and 5.9 along c). The plasmon is given for light polarised along c, where the crystal conducts best. That polarisation's ε₁ first rises through zero at 3.33 eV, but with an ε₂ of 5.9 that is too damped to count as a plasmon. The lowest zero that is sharp, or has little loss, is the plasmon at 14.34 eV.", "Up to 8 eV, the mean ε₂ of the transitions between bands has local peaks of 35 at 1.1 eV, 13 at 4.2 eV and 14 at 5.0 eV. For light polarised along c, the ε₂ of the transitions between bands is already over 1 at 0.3 eV, the lowest energy that is looked at, so no onset is given. A clear window, in which it stays under 1 just above the plasmon, is looked for only where the plasmon lies under 5 eV.", "At 633 nm, by axis, ε is −1.9 + 15i across c and −9.4 + 16i along c. Depending on the polarisation, it reflects 51% across c and 64% along c, a contrast of 13 points.", "Between 0.5 and 5 eV, a small sphere of it in water absorbs with its most prominent peak at 3.08 eV, where its cross-section for each volume is 32 μm² per μm³ and ε is −2.0 + 7.4i for the polarisation that absorbs most. The sphere's plasmon needs ε₁ near −3.5 and a small ε₂.", "From 2.73 eV to 3.32 eV, ε₁ is negative for one polarisation and positive for another, and that is the widest of several such stretches. But to count as hyperbolic it has to be larger in size than ε₂ in both, and no such range is 0.05 eV wide. Within that stretch it comes nearest at 3.08 eV, where ε is 2.3 + 8.3i across c and −2.0 + 7.4i along c."]}, "run_times": {"this_property": ["r²SCAN single point with independent-particle optics (9 atoms, 768 k-points, 116 bands, k·p interpolation between the k-points, spin-polarised): 3.5 min on 4 vCPUs (AMD EPYC)."]}}